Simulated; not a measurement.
{"formula": "BPO4", "space_group": "P3_121", "property": "vacancy", "of": {"defect": "P vacancy", "charge": 0}, "method": {"name": "r²SCAN supercell, relaxed in a fixed cell", "program": "dft", "known_error": "In 25 pure metals the vacancy's energy was 0.3 eV from the measured one on average and up to 1.1 eV off, and five vacancies other than O's in compounds with a gap were 0.2 to 1.1 eV too low; no alloy or metallic compound was checked, and of magnetic compounds only two oxides, whose O vacancies were 0.3 and 0.9 eV too high."}, "notes": ["It is in a supercell of 126 atoms that repeats every 10.9 Å.", "In the compound the chemical potential of P is at most its element's, and wherever it is lower, the vacancy costs less by as much.", "Only the neutral defect was calculated, though in a crystal with a gap a charged one may cost less.", "The remaining notes are on the crystal's structure and ground state.", "A real form can lie above another if it is made at high pressure or temperature. DFT can also misrank two forms, as r²SCAN puts rutile above anatase, and hcp Co above bcc.", "The gap in r²SCAN is typically 20 to 30% too narrow, by our tests."], "caution": "The crystal's structure or ground state is in some doubt; see the notes after the results.", "values": {"formation_energy_with_its_atom_put_in_its_element_eV": 13.48, "the_same_with_no_atom_moved_eV": 16.36, "element_as": "black P (space group Cmce; measured enthalpies usually start from red P or else from white P, which lies higher)", "change_of_net_moment_muB": 1.0}, "structure": {"cell": {"a": 4.477, "c": 9.943}, "sites": [["B", "3a", 0.4661, 0, "1/3"], ["P", "3b", 0.4654, 0, "5/6"], ["O", "6c", 0.1232, 0.7183, 0.7764], ["O", "6c", 0.1358, 0.7293, 0.2812]], "relaxed_in": "r²SCAN", "starting_structure": "a measured one from the Crystallography Open Database"}, "ground_state": {"method": "r²SCAN", "program": "dft", "energy_above_hull_meV_per_atom": 27, "magnetic_order": "none"}, "notes_on_the_results": {"notes": ["Relaxing moves the nearest atoms: 4 O by between 0.41 Å inwards and 0.13 Å outwards. That counts only the distance from the site, and the whole move is up to 1.87 Å. The distances that shorten by 0.4 Å or more, to under 3.6 Å, are 2 O–O from 2.49 to 1.43 Å, 1 B–O from 3.87 to 2.37 Å, 1 B–O from 3.24 to 2.38 Å, 1 O–P from 4.00 to 3.02 Å, 1 B–O from 3.23 to 2.71 Å, 1 O–O from 2.92 to 2.43 Å and 9 more, which may include new bonds.", "The crystal's gap in r²SCAN is 8.07 eV, and the vacancy leaves 2.0 electrons in it, about 0.7 eV above the valence band, and 1.0 electrons in it, about 1.0 eV above the valence band, and 1.0 electrons in it, about 1.5 eV above the valence band, and 2.0 electrons in it, about 2.3 eV above the valence band, and 1.0 empty states in it, about 3.5 eV above the valence band, and 2.0 empty states in it, about 6.8 eV above the valence band, and 2.0 empty states in it, about 7.3 eV above the valence band.", "A learned potential (PET-OMat) gave DFT its first guess. It also pushed the atoms around this vacancy to look for other minima, and the lowest that it reached in that way led DFT to the form that counts. Such a search can miss a still lower one. Eight further starting structures for DFT had a new bond or two between the vacancy's anions, or one anion moved into the empty site. Those gave no clearly lower form. Also relaxed: the same site from a starting structure with bonded anions, 0.22 eV higher (its largest move is O's 1.63 Å, its shortest new contact is O–O at 1.43 Å and its highest filled level lies about 1.7 eV above the valence band); the same site from a starting structure with bonded anions, 0.58 eV higher (its largest move is O's 1.24 Å, its shortest new contact is O–O at 1.40 Å and its highest filled level lies about 1.6 eV above the valence band); the same site from the undistorted crystal, 0.69 eV higher (its largest move is O's 1.09 Å, its shortest new contact is O–O at 1.33 Å and its highest filled level lies about 2.5 eV above the valence band); the same site from a starting structure with bonded anions, 0.74 eV higher; the same site from a starting structure with bonded anions, 1.52 eV higher.", "The remaining notes are on the crystal's structure and ground state.", "The crystal lies 27 meV per atom above another structure of this formula, a measured one (COD 1010299) in space group I-4."]}, "run_times": {"this_property": ["The learned potential PET-OMat, relaxations of a supercell with a vacancy (125 atoms, 1 defect position): 2.1 min on 16 vCPUs (AMD EPYC).", "r²SCAN relaxation in a fixed cell, 21 runs (8 k-points): from 72 s (125 atoms, 10 steps) to 6.7 min (125 atoms, spin-polarised, 10 steps) on 16 vCPUs (Intel Xeon), summing to 64 min.", "r²SCAN single point, 23 runs: from 12 s (18 atoms, 126 k-points) to 3.2 min (125 atoms, 18 k-points, spin-polarised) on 16 vCPUs, summing to 34 min.", "r²SCAN single point (18 atoms, 56 k-points): 18 s on 4 vCPUs (Intel Xeon).", "Together these used 27 vCPU-hours.", "Its runs, timed or not, include those on the perfect crystal, but not any shared ones behind its element's energy."]}}